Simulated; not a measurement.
{"formula": "SrZrO3", "space_group": "R-3c", "property": "large polarons", "method": {"name": "r²SCAN, by Fröhlich's model and Feynman's solution of it, from the band masses, the Born charges and the vibrations at Γ", "program": "dft", "known_error": "In our tests on six simple semiconductors and halides, the electrons' coupling lay within 20% of the value that follows from measurements in five (listed by Devreese, arXiv:cond-mat/0004497) and was half of it in CuCl (whose measured phonon we took from memory), and holes, edges of d or f bands and compounds of Pb, Bi or Po weren't tested."}, "notes": ["Masses are in electron masses, at the polar phonons' energy from each band edge, and α is the Fröhlich coupling. The model leaves out short-range forces, which can trap a carrier whatever its α.", "Here k is in the reciprocal vectors of the cell that is given.", "The remaining notes are on the crystal's structure and ground state.", "The gap in r²SCAN is typically 20 to 30% too narrow, by our tests."], "caution": "Some of these results are doubtful; see the notes after them.", "structure": {"cell": {"a": 5.837, "c": 14.178}, "sites": [["Sr", "6a", 0, 0, 0.25], ["Zr", "6b", 0, 0, 0], ["O", "18e", 0.4324, 0, 0.25]], "relaxed_in": "r²SCAN", "starting_structure": "a calculated one from the Open Quantum Materials Database"}, "values": {"electron_frohlich_coupling": null, "electron_polaron_binding_meV": null, "electron_polaron_mass_m_e": null, "hole_frohlich_coupling": null, "hole_polaron_binding_meV": null, "hole_polaron_mass_m_e": null, "mean_longitudinal_polar_phonon_meV": null}, "ground_state": {"method": "r²SCAN", "program": "dft", "energy_above_hull_meV_per_atom": 7, "magnetic_order": "none"}, "notes_on_the_results": {"notes": ["A vibration at Γ is imaginary, at 40i cm⁻¹, so the crystal would distort. That vibration's kinetic energy is 82% O and 18% Sr.", "ε∞ is 4.24. What follows is for the undistorted crystal, and leaves out any vibration that stays imaginary with the long wave's own field. By the others, 1/ε∞ − 1/ε₀, as a mean over directions, is 0.224. The longitudinal polar modes that screen most lie between 25 and 89 meV. One mean stands for them only roughly. Of all this, only ε∞ counts as a value.", "Electrons, at Γ: the conductivity mass is 0.74, and α uses ⟨√m⟩² = 0.77. Summed over the polar modes, α is 3.10, and with a mean phonon of 61 meV the length √(ħ/2mω) is 9.0 Å. The polaron is bound by 199 meV, and its mass is 1.4. None of these numbers for the electrons counts as a value, since the crystal would distort.", "Holes, at the zone-boundary point k = (0, 0.5, 1): the conductivity mass is 3.3, and α uses ⟨√m⟩² = 3.9. Summed over the polar modes, α is 6.96, and with a mean phonon of 61 meV the length √(ħ/2mω) is 4.0 Å. The polaron is bound by 495 meV, and its mass is 80. By direction and band, the masses run from about 2.4 to 13 or more, so one mass stands for them only roughly. The polaron's binding and mass are unsure, since so strongly coupled a carrier may well trap itself and hop, which a large polaron's model doesn't describe. Another valley at Γ, 0.08 eV further from the gap, is left out. None of these numbers for the holes counts as a value, since the crystal would distort.", "The remaining notes are on the crystal's structure and ground state.", "The crystal lies 7 meV per atom above another structure of this formula, a measured one (COD 1528398) in space group Pnma."]}, "run_times": {"this_property": ["r²SCAN DFPT Γ-point phonons, permittivity and Born charges with their ground state (10 atoms, 4×4×4 k-mesh, further k-points of its own for the field's response): 19 s on 16 vCPUs (Intel Xeon).", "r²SCAN single point with band energies, 4 runs (10 atoms, 4×4×4 k-mesh): from 8 s (bands at 3 k-points) to 16 s (bands at 105 k-points) on 4 vCPUs (Intel Xeon), summing to 47 s.", "Together these used 8.2 vCPU-minutes."]}}